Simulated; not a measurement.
{"material": "amorphous Si₀.₉Hf₀.₁O₂ on GaP", "family": "amorphous insulators on silicon, germanium and other cubic channels", "design": {"channel": "GaP", "host": "Si", "guest": "Hf", "share": 0.1, "nitrogen": 0}, "what": "band alignment of amorphous Si₀.₉Hf₀.₁O₂ and GaP(001), as the mean of 10 stacks", "method": "A stack is periodic, with two abrupt interfaces on GaP(001), and has no native oxide, interlayer, hydrogen or fixed charge. Both of the channel's faces end in Ga. The insulator has just enough extra anions to take the electrons of the faces' cut bonds. The insulator was melted and quenched between the faces by the learned potential PET-MAD, with every mass set to 25 u, under restraints that keep the channel whole, its back bonds free of anions, the anions apart and the film unpolarised. Then r²SCAN relaxed it for up to about eight steps at one k-point, with the channel's inner planes held, and lined up the two sides by the potentials at their atoms. The insulator's edges are medians over 6 cells of the glass alone, which PET-MAD quenched and r²SCAN relaxed. They are from PBE0 with 1/ε∞ of exact exchange, in one snapshot of PET-MAD's zero-point and 300 K vibrations. The channel's edges are HSE06's at r²SCAN's lattice, with the valence edge raised as spin–orbit coupling raises r²SCAN's. The code is our DFT code, but for the channel's lattice and spin–orbit shift and the glass's ε∞, which are VASP's. The optical permittivity is from r²SCAN in VASP.", "check_against_measurements": {"summary": "This method failed its check, against internal photoemission from one group on 12 channels and photoemission from seven groups on silicon. Between channels, a change in the insulator's conduction edge over the channel's valence edge was 0.68 eV off (root mean square), where 0.5 was allowed and predicting no change gives 0.70. A change of insulator was 0.69 eV off for electrons, against 0.64, and 0.87 for holes, against 0.92. Without silica, both were about twice as far off as predicting no change. Against internal photoemission, the conduction edges of insulators other than silica lay 0.5 eV too low on silicon, on average, and 0.5 eV too high on germanium. Barriers for holes were 0.7 eV too high on average, and Al₂O₃'s and HfO₂'s on silicon 0.9 to 2.3 eV too high. Nine of the alloy channels weren't compared, SiGe among them. The channel's gap, which the barrier for electrons subtracts, is unchecked, as are the density, the permittivity and the bonds.", "properties": {}}, "caveats": ["The potential feels no long-range field, and it sets where the ions near the interface end up, and so the interface's dipole. Melting eight pairs again in r²SCAN moved their mean barriers by up to 0.7 eV, and the standard errors leave that out.", "A stack has a gap if r²SCAN gives it over 0.3 eV at its one k-point. The others are averaged in, and the mean is unsound if they are the majority.", "By our own rule, a cell is partly crystallised if its cations' strongest Bragg peak is over half a perfect crystal's. Glassy ones have 0.15 to 0.4 of it, and some lie between.", "The hybrid's gaps of these glasses can miss those of real films by about 2 eV either way. Silica's is 9.9 eV against a measured 8.9 (Afanas'ev and Stesmans, 2000)."], "percent_of_stacks_with_a_gap": 100.0, "channel_gap_ev": 2.237, "values": {"electron_barrier_ev": 2.762, "hole_barrier_ev": 4.133, "insulator_gap_ev": 9.132, "density_g_cm3": 2.778, "optical_permittivity": 2.253}, "standard_errors_of_sampling": {"electron_barrier_ev": 0.29, "hole_barrier_ev": 0.332, "insulator_gap_ev": 0.124, "density_g_cm3": 0.078, "optical_permittivity": 0.043}, "standard_deviation_between_stacks_ev": 0.891, "with_the_glass_edges_from": {"r2scan": {"electron_barrier_ev": 1.838, "hole_barrier_ev": 1.853}, "hse06": {"electron_barrier_ev": 2.139, "hole_barrier_ev": 2.697}, "dielectric_dependent_pbe0_at_rest": {"electron_barrier_ev": 3.145, "hole_barrier_ev": 4.363}}, "partly_crystallised_but_counted_with_the_rest": {"stacks": "0 of 10", "cells_of_the_glass": "0 of 6"}, "definitions": "The barrier for holes is the channel's valence edge less the insulator's, and that for electrons is the insulator's conduction edge less the channel's. By our own rule, the glass's valence edge passes over one filled level for every 20 anions, which in oxides usually puts it 0.2 to 0.7 eV under the highest, and with nitrogen can put it further. Its conduction edge passes over up to as many empty levels that are spread over fewer than ten atoms.", "run_times": ["r²SCAN and HSE06 on the channel's crystal in our DFT code (8 atoms): 15 s on 16 vCPUs (AMD EPYC).", "melt, quench and vibrations of the glass with PET-MAD, 6 runs (114 atoms): 2,569 to 2,647 s each on 4 vCPUs (AMD EPYC).", "r²SCAN relaxation of the glass in our DFT code, 6 runs (114 atoms): 123 to 323 s each on 16 vCPUs (AMD EPYC, Intel Xeon).", "levels of the glass in our DFT code, once with HSE06 and twice with dielectric-dependent PBE0, 6 runs (114 atoms): 223 to 369 s each on 16 vCPUs (AMD EPYC, Intel Xeon).", "melt and quench of the insulator on the channel with PET-MAD, 10 runs (232 atoms): 702 to 1,213 s each on 16 vCPUs (Intel Xeon).", "r²SCAN relaxation of the stack in our DFT code, 10 runs (232 atoms): 145 to 321 s each on 16 vCPUs (AMD EPYC, Intel Xeon)."]}